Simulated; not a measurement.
{"material": "amorphous SiO₂/largely crystalline HfO₂ with an oxide layer of 50% Pa and 50% Ta, at 3.6×10¹⁴ cations/cm²", "family": "thinner and thicker dipole layers between amorphous silica and largely crystalline hafnia", "design": {"dopant": "Ta", "codopant": "Pa", "share": 50, "cations": 4}, "added_cations_1e14_per_cm2": {"Pa": 1.81, "Ta": 1.81}, "method": "Learned potentials made this structure. NEP89 quenched the two films, and PET-MAD relaxed them, and then, with every mass set to 25 u, melted the middle of the stack at 5000 K, held it at 3200 K for 4.5 ps, cooled it to 1400 K in 9 ps and then to 100 K, and relaxed it. r²SCAN at 500 eV (PAW, Γ point, dipole correction) then relaxed it for up to 12 steps, towards 0.12 eV/Å. Atoms tagged 0 stayed where the potentials put them, and those tagged 2 moved as one body. The undoped stacks' and crystalline oxides' values were calculated beforehand in the DFT code, with the same PAW files. A threshold shift is the vacuum step of a blank, which is the same stack with a layer of HfO₂, less this stack's. The blank's layer has as many cations as this one. What HSE06 adds to the blank is taken from a blank with eight. No cell was tested for whether bonds still join the silica to the hafnia.", "check_against_measurements": "At this dose the method failed its check. With La, Al and Y, mean shifts from the blank were 0.165 V off, where predicting no shift gives 0.166, though the three came out in the measured order. From the stack with no layer, which wasn't the check's zero, they were 0.05 V off. The measured values were interpolated or scaled from other doses, and the other elements and quantities are unchecked at this one. No measured shift was compared for Pa. Measured with Ta alone, in other stacks: about +0.1 V from a cap of unknown dose (Sato et al., VLSI Symposium 2008).", "limits": "There is no silicon channel, gate metal or fixed charge, and the layer was put at the interface by hand. The potentials have no explicit long-range electrostatics. PET-MAD's energies favour large dipoles more than r²SCAN's do, so it probably exaggerates differences between layers. The slab's free faces can set its gap. The melt's height is fixed by an assumed volume for each oxide, which the added thickness mostly repeats.", "note": "This is one small glass. Its step scatters from glass to glass by 0.6 to 1.2 V, depending on the layer, so only the mean of many is a prediction. A state's shares are as the DFT code divides it among the atoms, and another division would give other shares.", "zero_of_the_shifts": "The blank only adds HfO₂ to HfO₂, which should shift nothing, yet its vacuum step lies 0.21 ± 0.05 V from that of the stack with no layer, for an unknown cause. So the zero of these shifts is unsure by about that much, and those from the blank were mostly more negative than the measured ones.", "threshold_shift_of_all_cells_V": {"mean": -0.216, "standard_error": 0.064, "cells": 125, "mean_from_the_stack_with_no_layer": -0.003}, "r2SCAN": {"vacuum_step_hafnia_less_silica_eV": -1.262, "slab_gap_eV": 3.203, "highest_filled_state_shares": {"O": 0.94, "Si": 0.02, "Hf": 0.03, "Pa": 0.02, "Ta": 0.0}, "lowest_empty_state_shares": {"O": 0.14, "Si": 0.0, "Hf": 0.01, "Pa": 0.84, "Ta": 0.0}, "threshold_shift_V": -0.409, "largest_force_left_eV_per_angstrom": 0.086, "dopants": {"Pa": {"effective_coordination_number": 5.38, "oxygen_bond_angstrom": 2.176, "share_of_its_oxygens_on_Si": 0.36, "share_of_its_oxygens_on_Hf": 0.73}, "Ta": {"effective_coordination_number": 3.91, "oxygen_bond_angstrom": 1.856, "share_of_its_oxygens_on_Si": 0.62, "share_of_its_oxygens_on_Hf": 0.38}}, "Si_O_Si_bridges": 41, "oxygens_on_one_Si": 14, "O_O_bonds": 0}, "structure_from_the_learned_potentials": {"cell_angstrom": [10.5, 10.5, 28.0], "elements": "O Si O O O O O O O O O O O Si Si Si O O Si Si O O O O Si Si O Si Si O Si O Si O O O O Si O Si Si O O O Si O O O O O Si O O O O O O O Si O Si O Si O O Si Si Si Si O O O Hf O O Hf Hf O O O O O O O O O O O O Hf O O O Hf O Hf O O O O O O Hf O Hf O O Hf Hf Hf O O Hf O O O Hf Hf O O O O Hf O Hf Hf O Hf O Hf O Hf O O Hf Hf O O O Hf O O O Hf O O Pa O O Ta O O O O Ta O Pa O", "tags": "01100111000100001100110111110001100100111000001010010110000111100011001111121122222111212221111211212221112211212222112211212122112221122211121211111111111111", "positions_angstrom": [[9.02, 7.674, 6.016], [6.818, 9.86, 14.276], [1.678, 5.932, 16.882], [6.569, 7.898, 8.626], [5.704, 0.952, 7.667], [10.468, 8.152, 15.207], [8.282, 4.06, 13.108], [3.0, 1.606, 9.59], [7.184, 9.766, 6.078], [5.627, 4.313, 5.45], [6.888, 3.154, 7.334], [1.78, 9.967, 10.269], [9.786, 10.264, 5.975], [10.114, 6.482, 6.354], [3.222, 9.884, 6.296], [6.782, 3.162, 5.706], [2.008, 8.619, 17.16], [0.402, 2.859, 15.499], [4.653, 4.762, 6.715], [9.652, 3.538, 5.99], [5.691, 6.137, 10.362], [0.785, 7.04, 10.522], [3.261, 10.345, 7.848], [5.498, 2.571, 9.736], [4.297, 6.589, 11.033], [2.266, 6.89, 9.892], [3.546, 7.877, 10.314], [9.778, 6.479, 10.78], [9.175, 4.836, 8.612], [6.327, 1.685, 5.216], [5.993, 0.391, 6.143], [7.42, 9.91, 10.264], [3.325, 7.562, 13.575], [0.166, 2.249, 5.849], [3.303, 5.57, 6.291], [1.157, 0.168, 14.957], [5.41, 5.811, 7.681], [2.508, 6.942, 6.708], [6.635, 9.448, 12.688], [4.32, 1.722, 10.528], [7.868, 8.66, 9.337], [2.224, 7.022, 8.3], [3.272, 8.268, 6.215], [9.987, 6.098, 7.946], [8.67, 9.215, 6.506], [1.891, 0.118, 5.674], [8.746, 7.58, 10.16], [4.352, 3.371, 7.552], [5.052, 0.325, 10.928], [10.084, 5.055, 5.543], [0.534, 0.724, 6.378], [9.76, 4.936, 10.134], [1.067, 7.062, 5.996], [0.247, 9.728, 12.47], [3.903, 2.522, 11.833], [8.748, 9.251, 8.128], [8.274, 3.358, 5.134], [9.363, 3.619, 7.573], [5.638, 2.512, 8.14], [3.06, 5.586, 10.544], [6.549, 0.015, 11.485], [4.457, 6.856, 12.62], [8.933, 5.514, 13.643], [4.597, 10.316, 5.576], [0.81, 0.624, 8.007], [6.348, 6.304, 8.881], [1.815, 9.664, 11.912], [3.846, 3.221, 13.262], [2.168, 0.381, 8.897], [7.698, 5.417, 8.876], [5.29, 8.794, 17.201], [2.692, 4.327, 13.249], [2.159, 10.096, 18.631], [5.595, 0.432, 14.533], [8.907, 8.665, 17.282], [1.996, 0.822, 22.433], [3.924, 2.23, 17.714], [0.282, 6.174, 18.967], [3.745, 7.22, 22.865], [3.745, 10.027, 22.805], [7.244, 10.029, 22.813], [7.246, 1.971, 22.864], [3.745, 4.778, 22.811], [8.944, 3.712, 17.264], [7.892, 6.116, 14.688], [0.531, 0.762, 18.395], [8.985, 4.824, 20.857], [3.811, 8.739, 14.623], [8.994, 7.546, 21.049], [8.994, 0.824, 22.436], [5.494, 10.072, 20.852], [7.234, 9.332, 19.241], [5.423, 3.693, 13.469], [5.375, 10.01, 18.768], [3.128, 0.567, 16.761], [1.995, 6.072, 22.438], [10.402, 5.256, 14.276], [6.884, 8.56, 15.184], [8.984, 10.073, 20.851], [9.253, 6.195, 16.944], [7.243, 4.78, 22.819], [5.494, 4.824, 20.856], [5.496, 0.823, 22.437], [0.242, 3.609, 19.137], [9.089, 10.028, 18.695], [3.717, 8.814, 19.232], [3.745, 1.968, 22.863], [0.246, 3.409, 21.337], [0.028, 2.44, 17.425], [1.976, 4.919, 18.721], [1.993, 4.82, 20.855], [3.766, 3.659, 19.245], [3.747, 8.658, 21.334], [1.996, 2.294, 21.046], [5.495, 7.545, 21.052], [1.992, 10.069, 20.85], [5.525, 5.082, 18.628], [8.989, 5.129, 18.702], [0.243, 10.028, 22.803], [0.246, 7.22, 22.863], [3.681, 0.896, 19.183], [7.242, 6.204, 18.53], [0.246, 8.657, 21.333], [5.82, 1.18, 17.752], [7.245, 3.414, 21.34], [0.184, 7.548, 17.346], [7.247, 7.222, 22.866], [3.746, 3.409, 21.337], [2.121, 3.333, 17.322], [3.379, 0.296, 14.7], [0.247, 1.969, 22.862], [8.994, 6.074, 22.44], [5.498, 2.296, 21.051], [3.476, 2.351, 14.594], [7.477, 7.121, 16.391], [5.496, 6.073, 22.441], [8.995, 2.297, 21.049], [0.244, 4.778, 22.808], [7.19, 3.656, 19.16], [7.212, 2.589, 17.312], [3.719, 6.104, 18.571], [1.995, 7.543, 21.048], [5.384, 3.647, 17.194], [7.245, 8.663, 21.337], [7.112, 1.45, 12.134], [2.901, 6.476, 14.722], [3.792, 7.447, 16.753], [8.682, 1.209, 17.671], [7.36, 2.515, 15.293], [10.246, 9.729, 14.307], [0.29, 8.85, 19.131], [2.754, 0.165, 12.76], [5.559, 6.238, 16.647], [2.213, 8.175, 12.56], [7.032, 2.763, 13.527], [8.428, 10.439, 14.381], [1.612, 4.483, 15.097], [9.291, 6.372, 12.311]]}, "structure_after_r2SCAN": {"cell_angstrom": [10.5, 10.5, 28.0], "elements": "O Si O O O O O O O O O O O Si Si Si O O Si Si O O O O Si Si O Si Si O Si O Si O O O O Si O Si Si O O O Si O O O O O Si O O O O O O O Si O Si O Si O O Si Si Si Si O O O Hf O O Hf Hf O O O O O O O O O O O O Hf O O O Hf O Hf O O O O O O Hf O Hf O O Hf Hf Hf O O Hf O O O Hf Hf O O O O Hf O Hf Hf O Hf O Hf O Hf O O Hf Hf O O O Hf O O O Hf O O Pa O O Ta O O O O Ta O Pa O", "tags": "01100111000100001100110111110001100100111000001010010110000111100011001111121122222111212221111211212221112211212222112211212122112221122211121211111111111111", "positions_angstrom": [[9.02, 7.674, 6.016], [6.795, 9.93, 14.17], [1.679, 6.016, 16.723], [6.569, 7.898, 8.626], [5.704, 0.952, 7.667], [10.451, 8.199, 15.043], [8.371, 4.136, 12.956], [2.973, 1.628, 9.578], [7.184, 9.766, 6.078], [5.627, 4.313, 5.45], [6.888, 3.154, 7.334], [1.779, 9.953, 10.226], [9.786, 10.264, 5.975], [10.114, 6.482, 6.354], [3.222, 9.884, 6.296], [6.782, 3.162, 5.706], [2.003, 8.701, 16.992], [0.437, 2.937, 15.318], [4.653, 4.762, 6.715], [9.652, 3.538, 5.99], [5.704, 6.131, 10.363], [0.8, 7.078, 10.493], [3.261, 10.345, 7.848], [5.496, 2.585, 9.732], [4.317, 6.627, 11.008], [2.285, 6.914, 9.884], [3.576, 7.902, 10.268], [9.794, 6.52, 10.745], [9.175, 4.836, 8.612], [6.327, 1.685, 5.216], [5.993, 0.391, 6.143], [7.407, 9.951, 10.194], [3.339, 7.642, 13.506], [0.166, 2.249, 5.849], [3.303, 5.57, 6.291], [1.082, 0.251, 14.866], [5.41, 5.811, 7.681], [2.508, 6.942, 6.708], [6.606, 9.487, 12.597], [4.303, 1.736, 10.496], [7.857, 8.671, 9.322], [2.224, 7.022, 8.3], [3.272, 8.268, 6.215], [9.987, 6.098, 7.946], [8.67, 9.215, 6.506], [1.891, 0.118, 5.674], [8.743, 7.604, 10.142], [4.352, 3.371, 7.552], [5.02, 0.332, 10.879], [10.084, 5.055, 5.543], [0.534, 0.724, 6.378], [9.767, 4.965, 10.133], [1.067, 7.062, 5.996], [0.209, 9.762, 12.372], [3.896, 2.535, 11.803], [8.748, 9.251, 8.128], [8.274, 3.358, 5.134], [9.363, 3.619, 7.573], [5.638, 2.512, 8.14], [3.072, 5.62, 10.557], [6.534, 0.056, 11.403], [4.497, 6.954, 12.579], [8.969, 5.575, 13.576], [4.597, 10.316, 5.576], [0.81, 0.624, 8.007], [6.348, 6.304, 8.881], [1.78, 9.698, 11.862], [3.917, 3.316, 13.181], [2.168, 0.381, 8.897], [7.698, 5.417, 8.876], [5.289, 8.917, 16.997], [2.791, 4.45, 13.166], [2.158, 10.196, 18.446], [5.553, 0.482, 14.426], [8.922, 8.763, 17.09], [2.007, 0.913, 22.232], [3.942, 2.324, 17.524], [0.295, 6.259, 18.806], [3.756, 7.312, 22.664], [3.756, 10.119, 22.605], [7.255, 10.121, 22.612], [7.258, 2.062, 22.663], [3.757, 4.87, 22.61], [8.959, 3.792, 17.068], [7.874, 6.133, 14.59], [0.526, 0.844, 18.225], [8.997, 4.916, 20.656], [3.794, 8.836, 14.538], [9.006, 7.637, 20.849], [9.006, 0.915, 22.235], [5.505, 10.164, 20.651], [7.243, 9.417, 19.037], [5.488, 3.785, 13.327], [5.391, 10.108, 18.57], [3.092, 0.656, 16.609], [2.007, 6.164, 22.237], [10.429, 5.313, 14.231], [6.879, 8.61, 15.047], [8.996, 10.165, 20.65], [9.25, 6.288, 16.799], [7.254, 4.872, 22.618], [5.506, 4.916, 20.655], [5.508, 0.914, 22.236], [0.258, 3.684, 18.932], [9.098, 10.116, 18.504], [3.727, 8.897, 19.007], [3.756, 2.06, 22.662], [0.257, 3.5, 21.137], [0.02, 2.501, 17.234], [1.982, 5.009, 18.542], [2.004, 4.912, 20.654], [3.784, 3.738, 19.043], [3.758, 8.75, 21.134], [2.007, 2.385, 20.845], [5.507, 7.637, 20.851], [2.004, 10.16, 20.649], [5.539, 5.162, 18.449], [9.007, 5.202, 18.523], [0.254, 10.119, 22.602], [0.258, 7.312, 22.662], [3.69, 0.994, 18.992], [7.26, 6.287, 18.384], [0.257, 8.749, 21.132], [5.826, 1.278, 17.565], [7.257, 3.505, 21.139], [0.193, 7.626, 17.18], [7.258, 7.313, 22.665], [3.757, 3.501, 21.136], [2.14, 3.45, 17.114], [3.38, 0.382, 14.581], [0.258, 2.06, 22.661], [9.005, 6.166, 22.24], [5.509, 2.387, 20.85], [3.511, 2.47, 14.522], [7.47, 7.196, 16.265], [5.508, 6.165, 22.24], [9.007, 2.389, 20.848], [0.256, 4.87, 22.608], [7.2, 3.74, 18.965], [7.224, 2.674, 17.124], [3.72, 6.184, 18.417], [2.007, 7.634, 20.847], [5.41, 3.737, 16.998], [7.256, 8.754, 21.136], [7.114, 1.494, 12.011], [2.94, 6.557, 14.653], [3.792, 7.549, 16.653], [8.697, 1.295, 17.473], [7.38, 2.57, 15.112], [10.195, 9.795, 14.2], [0.29, 8.94, 18.942], [2.703, 0.231, 12.684], [5.549, 6.34, 16.549], [2.208, 8.221, 12.501], [7.1, 2.853, 13.352], [8.38, 10.53, 14.269], [1.667, 4.534, 14.977], [9.338, 6.478, 12.286]]}, "run_times": ["melt and quench of 2 cells with the learned potential PET-MAD, 64 runs (158 atoms): 1,996 to 6,061 s each on 4 vCPUs (AMD EPYC, Intel Xeon).", "r²SCAN relaxation, 128 runs (158 atoms): 222 to 3,724 s each on 16 vCPUs (AMD EPYC, Intel Xeon).", "HSE06 single point, 4 runs (158 atoms): 370 to 707 s each on 16 vCPUs (AMD EPYC, Intel Xeon)."]}